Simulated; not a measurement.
{"material": "amorphous Ga₀.₇Al₀.₃O₁.₅ on 4H-SiC", "family": "amorphous insulators on GaN and silicon carbide", "design": {"channel": "4H-SiC", "host": "Ga", "guest": "Al", "share": 0.3, "nitrogen": 0}, "what": "one cell of amorphous Ga₀.₇Al₀.₃O₁.₅", "formula": "Al15Ga35O75", "method": "Quenched from the melt with the learned potential PET-MAD, which also gave the vibrations, and relaxed with its cell in r²SCAN (our DFT code). The gap with vibrations is from one snapshot, so its difference from the gap at rest is noisy. A gap is at Γ. It passes over one filled level for every 20 anions, and up to as many empty ones that are spread over fewer than ten atoms. The optical permittivity is from r²SCAN in VASP.", "check_against_measurements": {"summary": "Barriers for holes were compared with 18 photoemission values from three groups, mostly of simple oxides on GaN. A change of insulator within one group's values was 0.63 eV off, against 1.03 eV for predicting no change, but among the metal oxides alone it was hardly better than predicting no change. Barriers for electrons failed the same check (1.6 eV off, no better than no change), and oxynitrides, the interface's own dipole and the other properties are unchecked.", "properties": {"barrier for holes": {"bar": "missed, with an error in a change of 0.63 eV, where 0.5 was allowed and predicting no change gives 1.03", "least_change_taken_as_resolved": "0.65 eV"}}, "failed": {"barrier for electrons": "an error in a change of 1.63 eV, against a bar of 0.50 and 1.60 for predicting no change"}}, "known_limit": "Against 12 measured cases on GaN and SiC, ten of this method's conduction edges were within about 0.8 eV, as often high as low. MgO's was about 3 eV too low, and that of an oxide of Al and Ti 1.5 eV too high. So a change in the barrier for electrons between insulators was no better than predicting none.", "caveats": ["By our own rule, a cell is partly crystallised if its cations' strongest Bragg peak is over half a perfect crystal's. Glassy ones have 0.15 to 0.4 of it, and some lie between.", "The hybrid's gaps of these glasses can miss those of real films by about 2 eV either way. Silica's is 9.9 eV against a measured 8.9 (Afanas'ev and Stesmans, 2000), and MgO's barriers on GaN are 2.3 eV for holes and 0.1 for electrons, against a measured 1.2 and 2.8 (Supardan and colleagues, 2019)."], "quench_ps": 14.1, "partly_crystallised": false, "density_g_cm3": 4.429, "optical_permittivity_zz": 3.206, "gap_ev": {"r2scan": 2.966, "hse06": 4.113, "dielectric_dependent_pbe0": 5.484, "dielectric_dependent_pbe0_with_vibrations": 5.284}, "cations": {"Al": {"anions_around": 4.6, "median_bond_angstrom": 1.809}, "Ga": {"anions_around": 4.429, "median_bond_angstrom": 1.884}}, "largest_force_left_ev_angstrom": 0.04, "structure_from_learned_potential": {"lattice_angstrom": [[11.52, 0.0, 0.0], [0.0, 11.52, 0.0], [0.0, 0.0, 11.52]], "sites_fractional": [["Ga", 0.7044, 0.1538, 0.2764], ["O", 0.5525, 0.1592, 0.3284], ["O", 0.9515, 0.7773, 0.2897], ["O", 0.3095, 0.0403, 0.1588], ["O", 0.1105, 0.6011, 0.9449], ["O", 0.0553, 0.7094, 0.7702], ["O", 0.068, 0.0621, 0.1381], ["Ga", 0.5133, 0.1946, 0.4893], ["O", 0.0499, 0.8626, 0.953], ["O", 0.2702, 0.1778, 0.6887], ["O", 0.4421, 0.6495, 0.6669], ["O", 0.7416, 0.79, 0.0306], ["O", 0.2502, 0.7458, 0.0422], ["O", 0.1893, 0.5259, 0.7205], ["Ga", 0.9182, 0.999, 0.7713], ["O", 0.8779, 0.0261, 0.9317], ["Ga", 0.0015, 0.1323, 0.3813], ["Ga", 0.6151, 0.718, 0.9727], ["Ga", 0.7771, 0.5483, 0.1831], ["Ga", 0.188, 0.5369, 0.4474], ["O", 0.3401, 0.5223, 0.5133], ["Ga", 0.47, 0.4705, 0.5905], ["Ga", 0.7552, 0.501, 0.9142], ["Al", 0.5414, 0.2256, 0.9656], ["Ga", 0.2369, 0.3707, 0.6909], ["Ga", 0.3497, 0.6253, 0.0188], ["Ga", 0.2194, 0.4237, 0.1833], ["O", 0.2096, 0.1127, 0.9584], ["O", 0.4722, 0.1769, 0.0929], ["Al", 0.6151, 0.3949, 0.3519], ["Al", 0.8428, 0.7653, 0.1714], ["Ga", 0.6626, 0.9595, 0.4138], ["O", 0.9211, 0.4832, 0.9151], ["O", 0.2439, 0.7292, 0.6161], ["Ga", 0.087, 0.7343, 0.6159], ["Ga", 0.4186, 0.1328, 0.7298], ["Al", 0.3715, 0.4094, 0.8673], ["O", 0.6081, 0.4984, 0.6698], ["O", 0.3965, 0.3922, 0.7123], ["O", 0.7707, 0.0791, 0.4076], ["Ga", 0.8082, 0.1334, 0.5545], ["O", 0.3583, 0.5628, 0.8715], ["Al", 0.4007, 0.8661, 0.8489], ["O", 0.0874, 0.3917, 0.0896], ["Ga", 0.2149, 0.7142, 0.2418], ["O", 0.8975, 0.6349, 0.101], ["Al", 0.9201, 0.5449, 0.5457], ["O", 0.9019, 0.2467, 0.9976], ["O", 0.9496, 0.4769, 0.6816], ["O", 0.9258, 0.4126, 0.4691], ["Ga", 0.3637, 0.691, 0.5112], ["Ga", 0.5187, 0.4684, 0.0905], ["O", 0.4338, 0.9637, 0.7297], ["Al", 0.1953, 0.1285, 0.2042], ["Al", 0.1437, 0.7503, 0.9076], ["O", 0.0643, 0.0486, 0.8072], ["O", 0.596, 0.9013, 0.2883], ["O", 0.4293, 0.8365, 0.4856], ["O", 0.2776, 0.776, 0.8279], ["Ga", 0.0326, 0.5517, 0.0756], ["O", 0.4983, 0.3755, 0.9525], ["O", 0.7245, 0.5012, 0.3425], ["Ga", 0.1662, 0.1834, 0.8147], ["Ga", 0.6616, 0.3437, 0.6874], ["O", 0.2749, 0.2632, 0.19], ["O", 0.4297, 0.1574, 0.8851], ["O", 0.6882, 0.4864, 0.0632], ["O", 0.018, 0.2718, 0.7607], ["Ga", 0.5168, 0.8969, 0.6072], ["Al", 0.8616, 0.3697, 0.3402], ["O", 0.3724, 0.2281, 0.4135], ["O", 0.5492, 0.3661, 0.4853], ["O", 0.6729, 0.1724, 0.9307], ["O", 0.3765, 0.7777, 0.2229], ["O", 0.9636, 0.8312, 0.5769], ["Ga", 0.9204, 0.8491, 0.4245], ["O", 0.521, 0.3821, 0.2303], ["O", 0.9506, 0.2479, 0.2843], ["Al", 0.0203, 0.918, 0.2139], ["O", 0.5094, 0.6324, 0.0598], ["Ga", 0.492, 0.7934, 0.3315], ["O", 0.2486, 0.6752, 0.39], ["O", 0.162, 0.8611, 0.2097], ["Ga", 0.433, 0.2344, 0.241], ["O", 0.681, 0.6248, 0.8524], ["O", 0.8539, 0.8471, 0.79], ["O", 0.144, 0.581, 0.1927], ["Ga", 0.9811, 0.3219, 0.6031], ["O", 0.5706, 0.0272, 0.5281], ["Ga", 0.9617, 0.305, 0.1333], ["O", 0.385, 0.9394, 0.9817], ["O", 0.8056, 0.6404, 0.5311], ["Al", 0.2994, 0.6427, 0.7419], ["O", 0.5402, 0.2143, 0.6541], ["O", 0.2345, 0.3346, 0.8549], ["Ga", 0.0438, 0.5494, 0.8], ["O", 0.8133, 0.007, 0.6507], ["O", 0.6407, 0.7948, 0.6573], ["O", 0.786, 0.2755, 0.617], ["O", 0.7486, 0.367, 0.8255], ["O", 0.7339, 0.6936, 0.2507], ["O", 0.8869, 0.4326, 0.2026], ["O", 0.1914, 0.4133, 0.3458], ["O", 0.7305, 0.2948, 0.3411], ["Ga", 0.224, 0.2771, 0.4273], ["Al", 0.5834, 0.6654, 0.7345], ["O", 0.5194, 0.7699, 0.8543], ["Ga", 0.3085, 0.8831, 0.1214], ["Al", 0.7926, 0.1322, 0.0064], ["O", 0.9658, 0.1727, 0.5304], ["Al", 0.7973, 0.8391, 0.6369], ["O", 0.9844, 0.9804, 0.3528], ["O", 0.7649, 0.8501, 0.4752], ["O", 0.3459, 0.4853, 0.1007], ["Ga", 0.7031, 0.6539, 0.4087], ["O", 0.1576, 0.1492, 0.3536], ["O", 0.5431, 0.6584, 0.4069], ["Ga", 0.8707, 0.8597, 0.9558], ["Ga", 0.9062, 0.3307, 0.8568], ["Al", 0.3597, 0.0917, 0.0135], ["O", 0.0565, 0.6083, 0.5124], ["O", 0.1491, 0.3412, 0.5591], ["Ga", 0.072, 0.0215, 0.9748], ["O", 0.9058, 0.8917, 0.1159], ["O", 0.7743, 0.111, 0.1508]]}, "structure_after_r2scan": {"lattice_angstrom": [[11.364, 0.003, -0.212], [0.003, 11.653, -0.227], [-0.212, -0.227, 11.46]], "sites_fractional": [["Ga", 0.7004, 0.1534, 0.2763], ["O", 0.5482, 0.1581, 0.3306], ["O", 0.9593, 0.7819, 0.2873], ["O", 0.3136, 0.0429, 0.1606], ["O", 0.1061, 0.602, 0.9371], ["O", 0.0615, 0.7086, 0.7617], ["O", 0.0683, 0.0621, 0.1359], ["Ga", 0.5123, 0.1977, 0.4894], ["O", 0.0525, 0.8669, 0.945], ["O", 0.2677, 0.1767, 0.6905], ["O", 0.4449, 0.6424, 0.6662], ["O", 0.7402, 0.7921, 0.0316], ["O", 0.246, 0.7484, 0.0393], ["O", 0.2003, 0.5227, 0.7103], ["Ga", 0.9127, 0.9899, 0.7694], ["O", 0.868, 0.0193, 0.928], ["Ga", 0.0015, 0.1368, 0.3804], ["Ga", 0.6112, 0.7159, 0.9772], ["Ga", 0.7826, 0.5497, 0.1888], ["Ga", 0.1832, 0.5415, 0.4435], ["O", 0.3437, 0.5223, 0.4992], ["Ga", 0.47, 0.4749, 0.5918], ["Ga", 0.7494, 0.4949, 0.9241], ["Al", 0.5392, 0.2285, 0.9678], ["Ga", 0.2413, 0.3611, 0.6869], ["Ga", 0.3476, 0.6283, 0.0253], ["Ga", 0.2176, 0.428, 0.1804], ["O", 0.2103, 0.118, 0.9606], ["O", 0.4735, 0.183, 0.0954], ["Al", 0.619, 0.404, 0.3603], ["Al", 0.8453, 0.7646, 0.1672], ["Ga", 0.6572, 0.9582, 0.4107], ["O", 0.9134, 0.4718, 0.9365], ["O", 0.248, 0.7268, 0.6147], ["Ga", 0.0903, 0.739, 0.6101], ["Ga", 0.4198, 0.128, 0.7287], ["Al", 0.3739, 0.4158, 0.8658], ["O", 0.6158, 0.5025, 0.6694], ["O", 0.4016, 0.394, 0.7106], ["O", 0.765, 0.0769, 0.4066], ["Ga", 0.8101, 0.1266, 0.5576], ["O", 0.3609, 0.5668, 0.8744], ["Al", 0.4043, 0.8672, 0.8485], ["O", 0.0867, 0.3875, 0.0836], ["Ga", 0.2071, 0.7168, 0.2386], ["O", 0.894, 0.6324, 0.0993], ["Al", 0.9179, 0.5459, 0.556], ["O", 0.9024, 0.2376, 0.0016], ["O", 0.9482, 0.4787, 0.6901], ["O", 0.9186, 0.4124, 0.4792], ["Ga", 0.3632, 0.6889, 0.5083], ["Ga", 0.5168, 0.4712, 0.0982], ["O", 0.4351, 0.9606, 0.729], ["Al", 0.1975, 0.1313, 0.2024], ["Al", 0.1447, 0.752, 0.904], ["O", 0.0564, 0.0542, 0.808], ["O", 0.5867, 0.8959, 0.2836], ["O", 0.4315, 0.8288, 0.4837], ["O", 0.2807, 0.7755, 0.8275], ["Ga", 0.0243, 0.5442, 0.0604], ["O", 0.4967, 0.376, 0.9563], ["O", 0.735, 0.5059, 0.3543], ["Ga", 0.164, 0.1867, 0.8168], ["Ga", 0.6618, 0.3457, 0.6814], ["O", 0.2727, 0.267, 0.1916], ["O", 0.4289, 0.1513, 0.886], ["O", 0.6846, 0.4813, 0.0727], ["O", 0.0165, 0.2755, 0.7657], ["Ga", 0.5219, 0.895, 0.6078], ["Al", 0.8603, 0.3736, 0.3422], ["O", 0.3722, 0.2441, 0.4155], ["O", 0.5602, 0.3663, 0.4935], ["O", 0.671, 0.1756, 0.9327], ["O", 0.372, 0.7708, 0.2211], ["O", 0.9691, 0.8374, 0.5723], ["Ga", 0.9232, 0.8587, 0.4199], ["O", 0.5177, 0.3897, 0.2392], ["O", 0.9494, 0.2513, 0.2864], ["Al", 0.0239, 0.9224, 0.2118], ["O", 0.5103, 0.6349, 0.0662], ["Ga", 0.4923, 0.7843, 0.33], ["O", 0.2389, 0.6779, 0.3882], ["O", 0.1666, 0.8666, 0.2127], ["Ga", 0.4329, 0.2428, 0.2438], ["O", 0.679, 0.619, 0.8613], ["O", 0.8548, 0.8375, 0.7833], ["O", 0.1408, 0.5824, 0.1817], ["Ga", 0.9735, 0.3195, 0.6078], ["O", 0.5682, 0.0221, 0.5281], ["Ga", 0.9633, 0.3072, 0.1371], ["O", 0.3861, 0.9389, 0.9843], ["O", 0.8102, 0.6542, 0.5524], ["Al", 0.3049, 0.6427, 0.7412], ["O", 0.5382, 0.2122, 0.6539], ["O", 0.2375, 0.339, 0.8519], ["Ga", 0.06, 0.5505, 0.7873], ["O", 0.8107, 0.9997, 0.6445], ["O", 0.6416, 0.7874, 0.653], ["O", 0.7884, 0.2713, 0.6181], ["O", 0.7443, 0.3642, 0.8264], ["O", 0.7414, 0.6943, 0.2536], ["O", 0.8929, 0.4359, 0.2096], ["O", 0.179, 0.4166, 0.3411], ["O", 0.7278, 0.2987, 0.334], ["Ga", 0.2196, 0.2855, 0.422], ["Al", 0.59, 0.6631, 0.7351], ["O", 0.5244, 0.7718, 0.8525], ["Ga", 0.3104, 0.8846, 0.1244], ["Al", 0.7899, 0.1271, 0.0085], ["O", 0.9663, 0.1706, 0.5312], ["Al", 0.8012, 0.8141, 0.627], ["O", 0.9821, 0.9865, 0.3492], ["O", 0.7628, 0.8417, 0.4634], ["O", 0.345, 0.4899, 0.1032], ["Ga", 0.7114, 0.6657, 0.4122], ["O", 0.1585, 0.1516, 0.3511], ["O", 0.5498, 0.6535, 0.4013], ["Ga", 0.8668, 0.8577, 0.9519], ["Ga", 0.9029, 0.3251, 0.8659], ["Al", 0.3624, 0.0906, 0.0153], ["O", 0.0517, 0.6061, 0.5136], ["O", 0.144, 0.3374, 0.557], ["Ga", 0.0733, 0.0238, 0.9717], ["O", 0.9111, 0.8866, 0.1111], ["O", 0.7685, 0.1025, 0.1515]]}, "run_times": ["r²SCAN and HSE06 on the channel's crystal in our DFT code (8 atoms): 8 s on 16 vCPUs (Intel Xeon).", "melt, quench and vibrations of the glass with PET-MAD, 6 runs (125 atoms): 1,262 to 3,240 s each on 4 vCPUs (AMD EPYC, Intel Xeon).", "r²SCAN relaxation of the glass in our DFT code, 6 runs (125 atoms): 113 to 561 s each on 16 vCPUs (AMD EPYC, Intel Xeon).", "levels of the glass in our DFT code, once with HSE06 and twice with dielectric-dependent PBE0, 6 runs (125 atoms): 274 to 1,217 s each on 16 vCPUs (AMD EPYC, Intel Xeon).", "melt and quench of the insulator on the channel with PET-MAD, 10 runs (295 atoms): 711 to 2,406 s each on 16 vCPUs (AMD EPYC, Intel Xeon).", "r²SCAN relaxation of the stack in our DFT code, 10 runs (391 atoms): 195 to 609 s each on 16 vCPUs (AMD EPYC, Intel Xeon)."]}